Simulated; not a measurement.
{"formula": "Zr2Co2Pt", "space_group": "P4/mbm", "property": "Bader charges", "method": {"name": "r²SCAN, with Bader's analysis of the density", "program": "our DFT code", "known_error": "In our tests on over 100 crystals, our DFT code's and VASP's mean charges of an element differed by 0.01 e in the median, and by about 0.3 e at most, in perchlorates, where our DFT code's match a calculation with all the electrons."}, "notes": ["A Bader charge is not an oxidation state: in a salt it's usually smaller, and in an alloy it also counts how the atoms share the space.", "Our own script averages the atoms' charges, and gives any maximum of the density on a bond between two like atoms of a non-metal or metalloid to those atoms.", "Electrons between the atoms, as in an electride, count as an atom's unless the density has a maximum there.", "The values leave out spin–orbit coupling.", "The remaining notes are on the crystal's structure and ground state.", "r²SCAN puts the magnetic metals Cr, Fe and Co too low in energy beside many of their compounds, so one that has been made can seem unstable, most of all where that element is among its competing phases.", "r²SCAN can give a metal moments that are too large, or that the real one lacks, and can choose the wrong order."], "structure": {"cell": {"a": 6.87, "c": 3.357}, "sites": [["Zr", "4g", 0.1818, 0.6818, 0], ["Co", "4h", 0.3807, 0.8807, 0.5], ["Pt", "2b", 0, 0, 0.5]], "relaxed_in": "r²SCAN", "starting_structure": "a calculated one from the Open Quantum Materials Database"}, "values": {"mean_charges_e": {"Zr": 1.59, "Co": -0.86, "Pt": -1.45}, "mean_basin_volumes_Å3": {"Zr": 13.2, "Co": 14.9, "Pt": 23.1}}, "ground_state": {"method": "r²SCAN", "program": "our DFT code", "energy_above_hull_meV_per_atom": 105, "magnetic_order": "ferromagnetic"}, "run_times": {"this_property": ["Our DFT code, r²SCAN single point with Bader charges (10 atoms, 500 k-points, spin-polarised): 2.1 min on 4 vCPUs (Intel Xeon)."]}}